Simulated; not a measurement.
{"formula": "CaY12Co6", "space_group": "Im-3", "property": "relaxed structure and formation energy", "method": {"name": "r²SCAN", "program": "dft", "known_error": "On magnetic metals in our tests, it missed measured formation enthalpies by 0.08 eV per atom and volumes by 2% on average. Its competing phases and elements may have used any of our builds. Put on one zero, their energies agreed within 0.13 meV per atom in nine of ten, but about one magnetic run in fifty ended in another state."}, "notes": ["A learned potential took the relaxation's first steps, and DFT finished it. No distortion of lower symmetry was looked for, except any that an order of spins or orbitals brings, so the crystal may be unstable against one.", "The hull is built from a list of measured and predicted phases of these elements, in the same method. Most of those were relaxed by a learned potential and then loosely by DFT, which in a few left the potential's cell as it was.", "In our tests the cohesive energies of 22 transition metals missed by 0.4 eV per atom on average, and a compound carries its elements' errors in proportion.", "The states at the Fermi level are averaged over about 0.1 eV.", "Our list of phases has no other structure of this formula, so none was compared.", "r²SCAN puts the magnetic metals Cr, Fe and Co too low in energy beside many of their compounds, so one that has been made can seem unstable, most of all where that element is among its competing phases. In our tests, the formation energies of CoSb, Co₂P, Zr₂Co, HfCo₂, FeGe, FeSi and Cr₃Si lay about 0.1 to 0.2 eV per atom above measured ones, but those of Pt's alloys with Cr or Fe (CrPt₃, FePt, FePt₃ and Fe₃Pt) lay about as far below.", "r²SCAN can give a metal moments that are too large, or that the real one lacks, and can choose the wrong order."], "values": {"formation_energy_eV_per_atom": -0.01, "energy_above_hull_meV_per_atom": 63, "cohesive_energy_eV_per_atom": 4.22, "band_gap_eV": 0.0, "states_at_fermi_level_per_eV_per_atom": 0.66, "unenhanced_sommerfeld_coefficient_mJ_per_K2_per_mol_of_atoms": 1.57, "density_g_per_cm3": 4.96, "volume_Å3_per_atom": 25.75, "magnetic_order": "ferrimagnetic", "kind_of_order_is_decided_in_this_method": true, "net_moment_μB_per_formula_unit": 1.28, "dimensions_of_bonding": 3, "is_polar": false, "nearest_neighbours_Å": {"Co–Co": 2.18, "Y–Co": 2.7, "Ca–Y": 3.65}, "neighbours": {"Ca": "12 Y at 3.65 Å [icosahedron]", "Y": "3 Co (1 at 2.70 and 2 at 2.88 Å), 4 Y at 3.57 Å and 1 Ca at 3.65 Å", "Co": "1 Co at 2.18 Å and 6 Y (2 at 2.70 and 4 at 2.88 Å)"}, "lowest_mixture_of_other_formulas": [{"formula": "YCo", "space_group": "R-3m", "share_of_atoms": 0.632, "formation_energy_eV_per_atom": -0.116, "structure_is_from": "the Materials Project"}, {"formula": "Y", "share_of_atoms": 0.316}, {"formula": "Ca", "share_of_atoms": 0.053}], "energy_above_that_mixture_meV_per_atom": 63}, "structure": {"cell": {"a": 9.928}, "sites": [["Ca", "2a", 0, 0, 0], ["Y", "24g", 0, 0.1931, 0.3132], ["Co", "12e", 0.1099, 0, 0.5]], "relaxed_in": "r²SCAN", "before_relaxation": {"source": "a calculated one from the Alexandria database", "space_group": "Im-3", "cell": {"a": 9.873}, "sites": [["Ca", "2a", 0, 0, 0], ["Y", "24g", 0, 0.196, 0.3117], ["Co", "12e", 0.1115, 0, 0.5]]}}, "notes_on_the_results": {"notes": ["The formation energy is relative to fcc Ca, hcp Y (ferromagnetic in r²SCAN, unlike the real metal; the moments lower that metal by about 40 meV per Y atom) and ferromagnetic fcc Co (lower in r²SCAN than its usual form)."]}, "run_times": {"relaxation_and_ground_state": ["The learned potential PET-OMat, first guess at the structure, which DFT may not use (19 atoms): 12 s on 4 vCPUs (AMD EPYC).", "r²SCAN single point, 2 runs (19 atoms): 19 s (5×5×5 k-mesh, light settings) and 42 s (3×3×3 k-mesh, spin-polarised) on 4 vCPUs (Intel Xeon).", "r²SCAN single point, 7 runs (spin-polarised): from 8 s (19 atoms, 5×5×5 k-mesh, light settings) to 81 s (38 atoms, 108 k-points) on 16 vCPUs, summing to 3.8 min.", "r²SCAN relaxation, 2 runs (spin-polarised, 5 steps): 36 s (19 atoms, 5×5×5 k-mesh) and 59 s (38 atoms, 54 k-points) on 16 vCPUs.", "r²SCAN single point (19 atoms, 5×5×5 k-mesh, spin-polarised, light settings): 6.0 min on 16 vCPUs (Intel Xeon).", "r²SCAN single point with band energies (19 atoms, 6×6×6 k-mesh, bands at 35 k-points, spin-polarised): 36 s on 16 vCPUs (Intel Xeon).", "Together these used 3.3 vCPU-hours."]}}